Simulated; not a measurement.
{"material": "amorphous Si₅₈Ca₄₂ oxynitride with 18% N", "nominal_atomic_percent": {"Ca": 17.15, "N": 10.65, "O": 48.52, "Si": 23.68}, "how_its_cells_were_made": "The learned potential PET-MAD-S 1.6 cooled 6 melts of about 100 atoms (starting temperature 3700 to 4200 K) at 82 to 93 K/ps, with its pressure corrected to DFT's, to 45% of their starting temperature, and then to 300 K in a few ps. VASP, in r²SCAN+rVV10 without spin, then relaxed each glass's atoms and volume at 0 K. Springs kept the hot anions from pairing. So fast a quench leaves more disorder than a real glass has, and the composition may really crystallise or unmix.", "cell": "Number 1 of 6. One cell's values scatter about the glass's.", "atoms_in_the_cell": {"Ca": 17, "N": 10, "O": 48, "Si": 23}, "structure": {"method": "A learned potential's quench, last relaxed in r²SCAN+rVV10 by our DFT code.", "cubic_cell_side_angstrom": 10.813, "positions_angstrom": {"Ca": [[7.41, 4.91, 5.04], [0.03, 7.96, 8.71], [1.95, 0.82, 3.79], [2.64, 3.13, 9.62], [4.99, 6.61, 3.91], [2.25, 5.94, 6.35], [0.37, 0.4, 9.23], [9.24, 3.58, 10.67], [5.45, 5.97, 10.79], [10.69, 3.82, 3.86], [4.37, 0.46, 8.02], [9.71, 0.89, 5.63], [9.43, 9.22, 2.57], [5.98, 2.67, 0.29], [5.84, 9.31, 1.9], [6.44, 0.27, 5.11], [5.69, 8.0, 7.41]], "N": [[4.21, 1.91, 4.52], [7.14, 2.72, 9.07], [2.07, 0.67, 1.42], [0.19, 5.91, 4.8], [9.49, 5.34, 1.3], [1.88, 5.22, 2.91], [9.23, 6.65, 7.08], [7.6, 0.54, 7.3], [9.37, 7.93, 10.75], [8.16, 1.99, 1.22]], "O": [[5.31, 2.76, 6.95], [4.93, 9.92, 6.25], [3.29, 7.34, 10.44], [7.28, 9.26, 3.77], [0.7, 6.52, 10.59], [10.26, 0.19, 0.96], [7.82, 10.11, 1.18], [4.33, 9.14, 8.78], [3.89, 9.73, 0.45], [4.7, 0.89, 1.94], [3.78, 3.32, 2.05], [8.38, 3.87, 3.15], [2.94, 3.63, 6.23], [2.47, 9.83, 5.43], [7.73, 9.11, 6.31], [7.0, 4.58, 0.85], [0.52, 8.08, 6.24], [4.94, 4.19, 9.22], [4.39, 5.87, 1.93], [6.49, 7.9, 0.26], [6.2, 2.68, 2.86], [9.31, 4.55, 8.56], [7.57, 8.99, 8.88], [8.18, 1.35, 4.03], [0.25, 2.06, 2.66], [3.84, 7.54, 5.95], [5.09, 4.56, 5.0], [9.89, 9.9, 7.79], [9.7, 2.07, 8.0], [6.93, 4.88, 7.41], [6.63, 7.07, 5.43], [1.76, 9.36, 9.51], [1.76, 7.89, 3.96], [9.26, 3.61, 5.93], [0.92, 2.0, 5.47], [2.72, 4.88, 0.25], [2.16, 5.82, 8.59], [7.25, 6.17, 3.03], [0.08, 7.37, 2.21], [8.74, 0.67, 9.8], [7.5, 6.5, 9.25], [9.18, 7.79, 4.61], [4.01, 1.38, 10.26], [0.12, 10.07, 4.37], [0.52, 2.32, 10.66], [4.49, 8.97, 3.79], [0.74, 3.76, 7.41], [2.23, 1.62, 7.85]], "Si": [[10.21, 6.75, 0.81], [8.14, 1.53, 8.52], [4.44, 3.23, 5.58], [7.64, 8.22, 4.94], [3.15, 4.88, 1.91], [1.72, 2.63, 6.7], [2.2, 6.15, 10.14], [7.8, 7.94, 10.16], [9.93, 3.58, 7.37], [8.25, 5.73, 8.03], [4.65, 2.24, 2.95], [3.26, 8.92, 9.95], [3.55, 0.51, 0.76], [6.06, 3.65, 8.18], [0.98, 6.53, 3.39], [8.28, 9.84, 7.66], [10.11, 6.98, 5.72], [7.98, 5.16, 2.02], [7.83, 2.34, 2.81], [1.14, 8.99, 4.99], [0.61, 1.42, 1.23], [3.95, 9.04, 5.3], [8.65, 0.52, 0.63]]}}, "density": {"method": "The volume that VASP's r²SCAN+rVV10 gave after the learned potential's quench.", "known_error": "It was 4% from the measured density (root mean square) in 45 oxide glasses and dense films.", "g_per_cm3": 2.94}, "thermal_conductivity": {"method": "Calculated by the harmonic theory of Allen and Feldman, in r²SCAN+rVV10 without spin, by our plane-wave PAW DFT code. That relaxed the cell's atoms again at its volume, to 0.003 eV/Å, and found its force constants by perturbation theory, at 500 eV and Γ. They were interpolated to 4×4×4 wavevectors, with the long-ranged forces of the Born charges. A mode's diffusivity sums its couplings to the others by the heat flux, and we gave that sum's delta function a Gaussian's standard deviation of 1.3 meV, which is four spacings of the lower half of the modes. The modes have Bose–Einstein statistics, and the structure is frozen at every temperature. Anharmonicity, the long free paths of sound waves, any electrons' heat and a film's interfaces are left out.", "known_error": "It usually reads low, and it failed its check on films. For about 55 bulk oxide glasses at room temperature, it gave a median 0.8 of the measured value, and 0.65 to 1.1 for eight in ten. About a quarter of those were measured as diffusivities, which we multiplied by our own heat capacities. For 19 oxide and nitride films the median was 0.8 too, but that range was 0.5 to 1.6, and it predicted the changes between one laboratory's films no better than assuming none. In–Zn and In–Ga–Zn oxides read 0.45 to 0.75, and no oxide of Hf or Zr could be checked. Other temperatures are nearly unchecked, and the cold values can be much lower still, as Si₃N₄'s was at 100 K.", "at_300_k_w_per_m_k": 0.988, "along_x_y_and_z_at_300_k_w_per_m_k": [1.02, 0.938, 1.01], "by_temperature_w_per_m_k": {"100 K": 0.515, "150 K": 0.711, "200 K": 0.838, "250 K": 0.925, "300 K": 0.988, "400 K": 1.07, "500 K": 1.12, "600 K": 1.15}}, "dielectric_response": {"method": "Perturbation theory in r²SCAN+rVV10 by our DFT code, on a shifted 2×2×2 mesh, with the ions' part from the harmonic modes at Γ. One soft mode can dominate that part in a cell.", "known_error": "These weren't themselves checked against measurements. In 356 oxide cells both constants were a median 2% above those of a method in VASP, whose static constant erred by about 25% against measured oxides. That one was 1.6 to 1.8 times too high for five of nine films with much La or Zr, and only 0.4 to 0.6 of the four highest measured constants, those of Nb₂O₅, SrTa₂O₆, LaLuO₃ and a bismuth borate.", "electronic_dielectric_constant": 2.97, "static_dielectric_constant": 10.6, "mean_born_charges_e": {"Ca": 2.4, "N": -2.17, "O": -1.89, "Si": 3.11}}, "run_times": ["r²SCAN+rVV10 relaxation, perturbation theory with a field and Allen–Feldman sums in our DFT code (98 atoms): 413 s on 16 vCPUs (AMD EPYC)."]}